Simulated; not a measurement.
{"formula": "Ag2Te2S", "space_group": "C2/m", "property": "Bader charges", "method": {"name": "r²SCAN+rVV10, with Bader's analysis of the density", "program": "our DFT code", "known_error": "In our tests on over 100 crystals, our DFT code's and VASP's mean charges of an element differed by 0.01 e in the median, and by about 0.3 e at most, in perchlorates, where our DFT code's match a calculation with all the electrons."}, "notes": ["Sites are numbered by element in the order of the structure's list, and are given only where an element's atoms differ by 0.05 e or more.", "A Bader charge is not an oxidation state: in a salt it's usually smaller, and in an alloy it also counts how the atoms share the space.", "Our own script averages the atoms' charges, and gives any maximum of the density on a bond between two like atoms of a non-metal or metalloid to those atoms.", "Electrons between the atoms, as in an electride, count as an atom's unless the density has a maximum there.", "The values leave out spin–orbit coupling."], "structure": {"cell": {"a": 17.486, "b": 4.257, "c": 7.186, "beta": 90.81}, "sites": [["Ag", "4i", 0.0667, 0, 0.1145], ["Ag", "4i", 0.3352, 0, 0.3199], ["Te", "4i", 0.0525, 0, 0.6458], ["Te", "4i", 0.2753, 0, 0.6987], ["S", "4i", 0.3653, 0, 0.9591]], "relaxed_in": "r²SCAN+rVV10", "starting_structure": "a calculated one from the Alexandria database"}, "values": {"mean_charges_e": {"Ag": 0.27, "Te": 0.04, "S": -0.62}, "charges_of_unlike_sites_e": {"Ag1": 0.31, "Ag2": 0.23, "Te1": -0.09, "Te2": 0.17}, "mean_basin_volumes_Å3": {"Ag": 21.0, "Te": 33.4, "S": 25.0}}, "ground_state": {"method": "r²SCAN+rVV10", "program": "our DFT code", "energy_above_hull_meV_per_atom": 72, "magnetic_order": "none"}, "run_times": {"this_property": ["Our DFT code, r²SCAN+rVV10 single point with Bader charges (10 atoms, 360 k-points): 16 s on 16 vCPUs (AMD EPYC)."]}}